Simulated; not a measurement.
{"formula": "FeNi4Cu", "space_group": "Pmmm", "property": "electric field gradients and quadrupole couplings", "method": {"name": "r²SCAN", "program": "our DFT code", "known_error": "In our tests on 74 crystals, none a known magnet or with a U, 83 quadrupole couplings lay typically 10% from the measured ones, but small ones can be far off, and in four salts with nearly degenerate d orbitals Fe's Mössbauer splittings were mostly 1.6 to 3 times too large."}, "notes": ["The gradients are for atoms at rest. Vzz is the tensor's principal value of largest size. A coupling is the size of eQVzz/h, for the isotope's tabulated quadrupole moment Q (Stone, IAEA, INDC(NDS)-0833, 2021). A site's number counts its element's sites in the structure's order.", "The gradients are those of the magnetic state, whose order, uneven filling of the orbitals or slight distortion can give a site a gradient or an asymmetry that the structure's symmetry forbids. Where it makes a site's atoms differ, the largest is given. An NQR line leaves out the hyperfine field of that order, which would split it.", "The remaining notes are on the crystal's structure and ground state.", "r²SCAN puts the magnetic metals Cr, Fe and Co too low in energy beside many of their compounds, so one that has been made can seem unstable, most of all where that element is among its competing phases.", "r²SCAN can give a metal moments that are too large, or that the real one lacks, and can choose the wrong order."], "caution": "Some of these results are doubtful; see the notes after them.", "structure": {"cell": {"a": 2.492, "b": 3.5, "c": 7.482}, "sites": [["Fe", "1a", 0, 0, 0], ["Ni", "2q", 0, 0, 0.3325], ["Ni", "2t", 0.5, 0.5, 0.1679], ["Cu", "1h", 0.5, 0.5, 0.5]], "relaxed_in": "r²SCAN", "starting_structure": "a calculated one from the Alexandria database"}, "values": {"sites": {"Fe": {"Vzz_1e21_V_per_m2": -2.19, "asymmetry": 0.69}, "Ni1": {"Vzz_1e21_V_per_m2": -1.34, "asymmetry": 0.14, "isotope": "61Ni", "quadrupole_coupling_size_MHz": 5.23, "highest_NQR_line_MHz": 2.62}, "Ni2": {"Vzz_1e21_V_per_m2": 2.28, "asymmetry": 0.34, "isotope": "61Ni", "quadrupole_coupling_size_MHz": 8.93, "highest_NQR_line_MHz": 4.55}, "Cu": {"Vzz_1e21_V_per_m2": 0.63, "asymmetry": 0.14, "Vzz_axis": "along c (towards a neighbouring Ni)", "isotope": "63Cu", "quadrupole_coupling_size_MHz": 3.37, "highest_NQR_line_MHz": 1.69}}}, "ground_state": {"method": "r²SCAN", "program": "our DFT code", "energy_above_hull_meV_per_atom": 87, "magnetic_order": "ferromagnetic", "kind_of_order_is_decided_in_this_method": false}, "notes_on_the_results": {"notes": ["By Löwdin's projections, Cu's d orbitals hold 9.74 electrons, and dxy + dx²−y² − (dxz + dyz)/2 − dz² is +0.02, with z along the axis of Vzz. These counts move charge from anions to cations, so they compare only between sites with like neighbours, and to about 0.03 electron. A positive imbalance makes Vzz more positive, but uneven p orbitals, which aren't counted, often outweigh it.", "The gradient at Ni1 and Ni2 is less sure than the known error says. In our repeats of gradients over 0.3 × 10²¹ V/m² that passed our other checks, our DFT code's and VASP's sizes differed by over a quarter at 17 of 48 sites of Ni and 12 of 44 of Ir, against 4% of all others.", "At Fe, Ni1 and Ni2, a coarser mesh of k-points may change the gradient by up to a quarter, or by 0.04 × 10²¹ V/m² where it is small.", "The remaining notes are on the crystal's structure and ground state.", "The magnetic order is undecided, since the lowest states are too close to rank with confidence."]}, "run_times": {"this_property": ["Our DFT code, r²SCAN single point with electric field gradients, 2 runs (6 atoms, spin-polarised): 81 s (2,808 k-points) and 2.4 min (5,888 k-points) on 16 vCPUs (Intel Xeon).", "Our DFT code, r²SCAN single point (6 atoms, 1,408 k-points, spin-polarised): 3.5 min on 4 vCPUs (Intel Xeon).", "Together these used 74 vCPU-minutes."]}}